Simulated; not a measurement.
{"formula": "Ba2Au4SnGe3", "space_group": "P-4m2", "property": "Bader charges", "method": {"name": "r²SCAN, with Bader's analysis of the density", "program": "our DFT code", "known_error": "In our tests on over 100 crystals, our DFT code's and VASP's mean charges of an element differed by 0.01 e in the median, and by about 0.3 e at most, in perchlorates, where our DFT code's match a calculation with all the electrons."}, "notes": ["Sites are numbered by element in the order of the structure's list, and are given only where an element's atoms differ by 0.05 e or more.", "A Bader charge is not an oxidation state: in a salt it's usually smaller, and in an alloy it also counts how the atoms share the space.", "Our own script averages the atoms' charges, and gives any maximum of the density on a bond between two like atoms of a non-metal or metalloid to those atoms.", "Electrons between the atoms, as in an electride, count as an atom's unless the density has a maximum there.", "The values leave out spin–orbit coupling."], "structure": {"cell": {"a": 4.657, "c": 10.897}, "sites": [["Ba", "2g", 0, 0.5, 0.2409], ["Au", "1a", 0, 0, 0], ["Au", "1b", 0.5, 0.5, 0], ["Au", "2g", 0, 0.5, 0.6382], ["Sn", "1c", 0.5, 0.5, 0.5], ["Ge", "1d", 0, 0, 0.5], ["Ge", "2g", 0, 0.5, 0.8782]], "relaxed_in": "r²SCAN", "starting_structure": "a calculated one from the Alexandria database"}, "values": {"mean_charges_e": {"Ba": 1.32, "Au": -0.81, "Sn": 0.38, "Ge": 0.07}, "charges_of_unlike_sites_e": {"Au1": -0.66, "Au2": -0.66, "Au3": -0.96, "Ge1": 0.02, "Ge2": 0.1}, "mean_basin_volumes_Å3": {"Ba": 25.5, "Au": 25.7, "Sn": 22.9, "Ge": 19.9}}, "ground_state": {"method": "r²SCAN", "program": "our DFT code", "energy_above_hull_meV_per_atom": 15, "magnetic_order": "none"}, "run_times": {"this_property": ["Our DFT code, r²SCAN single point with Bader charges (10 atoms, 384 k-points): 46 s on 4 vCPUs (AMD EPYC)."]}}